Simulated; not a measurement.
{"material": "amorphous SiO₂/largely crystalline HfO₂ with an oxide layer of 75% Ga and 25% Nb", "family": "dipole layers between amorphous silica and largely crystalline hafnia", "design": {"dopant": "Nb", "codopant": "Ga", "share": 75}, "added_cations_1e14_per_cm2": {"Ga": 5.44, "Nb": 1.81}, "method": "Learned potentials made this structure. NEP89 quenched the two films, and PET-MAD relaxed them, and then, with every mass set to 25 u, melted the middle of the stack at 5000 K, held it at 3200 K for 4.5 ps, cooled it to 1400 K in 9 ps and then to 100 K, and relaxed it. r²SCAN at 500 eV (PAW, Γ point, dipole correction) then relaxed it for up to 12 steps, towards 0.12 eV/Å. Atoms tagged 0 stayed where the potentials put them, and those tagged 2 moved as one body. The undoped stacks' and crystalline oxides' values were calculated beforehand in the DFT code, with the same PAW files. A threshold shift is the vacuum step of a blank, which is the same stack with a layer of HfO₂, less this stack's.", "check_against_measurements": "This method missed its check: for six elements, differences between mean shifts were 0.32 V off, where 0.25 was allowed and predicting no change gives 0.44. That supports a large change's direction, and not its size. The other quantities are unchecked. No measured shift was compared for Ga. No measured shift was compared for Nb.", "limits": "There is no silicon channel, gate metal or fixed charge, and the layer was put at the interface by hand. The potentials have no explicit long-range electrostatics. PET-MAD's energies favour large dipoles more than r²SCAN's do, so it probably exaggerates differences between layers. The slab's free faces can set its gap. The melt's height is fixed by an assumed volume for each oxide, which the added thickness mostly repeats.", "note": "This is one small glass. Its step scatters from glass to glass by 0.6 to 1.2 V, depending on the layer, so only the mean of many is a prediction. A state's shares are as the DFT code divides it among the atoms, and another division would give other shares.", "zero_of_the_shifts": "The blank only adds HfO₂ to HfO₂, which should shift nothing, yet its vacuum step lies 0.26 ± 0.05 V from that of the stack with no layer, for an unknown cause. So the zero of these shifts is unsure by about that much, and those from the blank were mostly more negative than the measured ones.", "threshold_shift_of_all_cells_V": {"mean": 0.107, "standard_error": 0.062, "cells": 126, "mean_from_the_stack_with_no_layer": 0.369}, "r2SCAN": {"vacuum_step_hafnia_less_silica_eV": -1.815, "slab_gap_eV": 3.792, "highest_filled_state_shares": {"Si": 0.03, "O": 0.96, "Hf": 0.0, "Ga": 0.01, "Nb": 0.0}, "lowest_empty_state_shares": {"Si": 0.01, "O": 0.35, "Hf": 0.04, "Ga": 0.03, "Nb": 0.57}, "threshold_shift_V": 0.275, "largest_force_left_eV_per_angstrom": 0.101, "dopants": {"Ga": {"effective_coordination_number": 3.91, "oxygen_bond_angstrom": 1.863, "share_of_its_oxygens_on_Si": 0.39, "share_of_its_oxygens_on_Hf": 0.56}, "Nb": {"effective_coordination_number": 4.11, "oxygen_bond_angstrom": 1.891, "share_of_its_oxygens_on_Si": 0.22, "share_of_its_oxygens_on_Hf": 0.78}}, "Si_O_Si_bridges": 43, "oxygens_on_one_Si": 10, "O_O_bonds": 0}, "structure_from_the_learned_potentials": {"cell_angstrom": [10.5, 10.5, 29.0], "elements": "Si O Si O O O O Si Si Si O Si Si O O O O O Si O O O Si Si O O Si O O Si Si O Si O O O O O Si O O Si O O O O O Si Si O O O O Si Si O O O O O O Si Si O O O O Si O Si O O O Hf Hf O Hf Hf O Hf Hf O O O O O O O O O Hf Hf Hf O O O O O O O Hf Hf Hf Hf O O O O Hf O O O Hf O O Hf O O O O O Hf O O O O O Hf O O O O Hf O Hf Hf Hf Hf O O O O O Hf Ga Ga O O Ga O Ga O Nb O O O Nb O O O O Ga O O O Ga", "tags": "1111100100001101100111010101011000010011100001010010110000011100101110112221112112112111112221111212111212121111121222121121221211121111121112211111111111111111111111", "positions_angstrom": [[6.255, 6.132, 9.68], [5.977, 6.671, 14.536], [10.178, 3.764, 9.833], [3.633, 0.003, 13.489], [7.496, 10.434, 10.075], [4.228, 0.771, 6.006], [3.615, 0.023, 8.36], [0.47, 6.55, 10.078], [8.544, 1.323, 6.122], [1.654, 8.799, 6.626], [7.317, 7.693, 6.103], [6.32, 3.353, 6.158], [9.189, 7.821, 14.488], [7.98, 1.606, 12.135], [10.498, 6.438, 8.547], [6.98, 3.879, 13.85], [8.628, 3.607, 9.16], [3.289, 8.769, 6.457], [4.272, 9.977, 6.976], [6.671, 6.602, 11.18], [0.146, 10.471, 11.977], [9.836, 8.196, 13.091], [1.027, 1.058, 5.837], [6.961, 3.269, 9.024], [3.034, 5.487, 8.023], [6.493, 2.214, 10.117], [7.544, 6.204, 6.746], [0.037, 7.966, 10.727], [8.376, 9.32, 7.986], [4.727, 1.069, 12.946], [3.653, 4.048, 12.221], [3.107, 3.1, 7.132], [0.102, 6.146, 6.967], [7.594, 2.522, 5.573], [7.888, 10.376, 5.706], [9.587, 3.352, 14.545], [9.104, 5.886, 6.439], [1.35, 9.315, 8.168], [3.23, 8.88, 13.428], [9.972, 0.242, 9.568], [2.086, 6.567, 10.213], [2.081, 4.222, 7.667], [1.308, 1.248, 7.443], [0.946, 4.78, 6.66], [2.177, 1.953, 5.059], [1.837, 0.82, 10.068], [8.712, 1.345, 7.766], [6.874, 1.016, 11.074], [7.343, 9.203, 6.706], [6.665, 4.953, 6.165], [4.115, 2.481, 12.417], [1.139, 9.95, 5.579], [5.571, 0.386, 11.746], [3.372, 5.797, 9.619], [8.544, 0.18, 8.89], [5.803, 9.532, 7.098], [6.145, 2.661, 7.636], [0.892, 7.412, 6.318], [7.179, 6.339, 8.324], [6.016, 5.48, 16.853], [1.049, 3.726, 8.896], [0.34, 0.954, 10.702], [2.012, 0.276, 8.554], [4.918, 3.121, 5.321], [3.57, 4.518, 10.653], [10.025, 1.533, 5.477], [4.422, 8.094, 12.709], [0.38, 8.843, 12.053], [6.139, 4.53, 9.559], [3.613, 2.255, 5.832], [4.716, 6.689, 9.531], [1.905, 8.684, 12.501], [2.092, 9.597, 22.092], [9.098, 7.925, 23.222], [0.359, 5.489, 21.614], [6.784, 3.026, 16.396], [9.11, 2.585, 20.988], [3.824, 5.84, 17.631], [9.108, 4.499, 22.12], [3.034, 2.822, 17.209], [5.594, 7.956, 19.534], [7.349, 6.68, 23.35], [5.551, 9.933, 18.808], [7.308, 1.16, 20.909], [5.596, 1.533, 22.796], [0.876, 5.84, 15.332], [3.721, 8.785, 19.972], [8.728, 6.299, 14.681], [2.109, 4.527, 17.992], [4.552, 3.937, 18.092], [3.839, 0.198, 22.629], [7.34, 0.197, 22.641], [5.596, 7.934, 23.216], [4.913, 7.61, 17.571], [3.856, 3.566, 20.649], [9.085, 1.621, 19.176], [9.662, 6.387, 17.573], [3.851, 9.12, 23.932], [2.119, 7.155, 17.57], [9.099, 1.529, 22.812], [0.263, 0.285, 18.879], [8.856, 10.0, 16.259], [3.673, 0.132, 18.987], [3.859, 5.492, 21.612], [7.302, 0.528, 17.05], [2.098, 1.533, 22.794], [7.274, 6.207, 19.566], [2.087, 7.026, 21.416], [5.521, 4.533, 15.102], [3.904, 1.078, 20.785], [9.783, 3.917, 17.141], [3.941, 0.954, 17.151], [2.094, 2.623, 20.984], [5.609, 4.506, 22.109], [7.37, 3.687, 20.365], [0.338, 0.195, 22.639], [5.589, 7.026, 21.41], [3.848, 6.678, 23.353], [2.164, 1.832, 18.909], [0.344, 9.115, 23.941], [4.393, 2.851, 15.573], [7.4, 0.262, 19.051], [7.338, 9.118, 23.941], [3.91, 6.227, 19.642], [2.108, 4.503, 22.111], [0.349, 6.674, 23.359], [6.0, 2.073, 18.972], [7.364, 5.49, 21.612], [0.338, 3.608, 20.464], [1.643, 2.99, 15.724], [8.606, 0.964, 14.899], [5.597, 9.598, 22.08], [5.633, 1.172, 16.054], [0.404, 6.2, 19.71], [6.563, 3.888, 18.158], [8.945, 7.605, 19.216], [5.604, 2.605, 21.032], [2.095, 7.929, 23.221], [4.753, 4.993, 13.008], [10.448, 0.84, 16.819], [0.452, 1.053, 20.806], [9.101, 7.022, 21.414], [9.092, 9.593, 22.095], [1.934, 7.892, 19.495], [1.485, 7.567, 15.852], [2.076, 4.56, 14.741], [3.565, 5.267, 15.652], [10.283, 5.172, 10.674], [5.552, 6.7, 12.654], [1.966, 9.744, 18.42], [0.401, 5.08, 18.236], [10.386, 2.5, 10.875], [6.194, 7.907, 16.053], [7.918, 8.777, 14.827], [9.14, 9.671, 18.273], [7.57, 8.071, 17.286], [8.068, 2.404, 13.842], [2.809, 8.347, 14.913], [7.439, 8.839, 19.945], [10.287, 8.423, 15.634], [5.931, 1.338, 14.065], [10.371, 2.494, 16.03], [0.167, 8.782, 19.828], [5.532, 9.557, 15.707], [2.246, 4.257, 12.989], [9.618, 5.372, 15.915]]}, "structure_after_r2SCAN": {"cell_angstrom": [10.5, 10.5, 29.0], "elements": "Si O Si O O O O Si Si Si O Si Si O O O O O Si O O O Si Si O O Si O O Si Si O Si O O O O O Si O O Si O O O O O Si Si O O O O Si Si O O O O O O Si Si O O O O Si O Si O O O Hf Hf O Hf Hf O Hf Hf O O O O O O O O O Hf Hf Hf O O O O O O O Hf Hf Hf Hf O O O O Hf O O O Hf O O Hf O O O O O Hf O O O O O Hf O O O O Hf O Hf Hf Hf Hf O O O O O Hf Ga Ga O O Ga O Ga O Nb O O O Nb O O O O Ga O O O Ga", "tags": "1111100100001101100111010101011000010011100001010010110000011100101110112221112112112111112221111212111212121111121222121121221211121111121112211111111111111111111111", "positions_angstrom": [[6.246, 6.133, 9.666], [5.949, 6.661, 14.489], [10.175, 3.772, 9.828], [3.587, 0.013, 13.448], [7.467, 10.419, 10.046], [4.228, 0.771, 6.006], [3.615, 0.023, 8.36], [0.467, 6.55, 10.075], [8.544, 1.323, 6.122], [1.654, 8.799, 6.626], [7.317, 7.693, 6.103], [6.32, 3.353, 6.158], [9.147, 7.823, 14.44], [7.944, 1.544, 12.12], [10.498, 6.438, 8.547], [6.934, 3.878, 13.783], [8.626, 3.618, 9.158], [3.289, 8.769, 6.457], [4.272, 9.977, 6.976], [6.662, 6.596, 11.168], [0.152, 10.477, 11.979], [9.78, 8.21, 13.045], [1.027, 1.058, 5.837], [6.962, 3.277, 9.017], [3.034, 5.487, 8.023], [6.5, 2.223, 10.112], [7.544, 6.204, 6.746], [0.029, 7.974, 10.703], [8.376, 9.32, 7.986], [4.679, 1.068, 12.882], [3.621, 4.046, 12.168], [3.107, 3.1, 7.132], [0.102, 6.146, 6.967], [7.594, 2.522, 5.573], [7.888, 10.376, 5.706], [9.561, 3.326, 14.451], [9.104, 5.886, 6.439], [1.35, 9.315, 8.168], [3.2, 8.887, 13.401], [9.96, 0.238, 9.584], [2.083, 6.568, 10.209], [2.081, 4.222, 7.667], [1.308, 1.248, 7.443], [0.946, 4.78, 6.66], [2.177, 1.953, 5.059], [1.827, 0.822, 10.066], [8.712, 1.345, 7.766], [6.839, 0.994, 11.038], [7.343, 9.203, 6.706], [6.665, 4.953, 6.165], [4.073, 2.483, 12.369], [1.139, 9.95, 5.579], [5.512, 0.383, 11.68], [3.365, 5.803, 9.605], [8.544, 0.18, 8.89], [5.803, 9.532, 7.098], [6.145, 2.661, 7.636], [0.892, 7.412, 6.318], [7.179, 6.339, 8.324], [5.976, 5.478, 16.799], [1.048, 3.73, 8.897], [0.335, 0.962, 10.702], [2.012, 0.276, 8.554], [4.918, 3.121, 5.321], [3.564, 4.508, 10.607], [10.025, 1.533, 5.477], [4.394, 8.098, 12.693], [0.356, 8.846, 12.031], [6.129, 4.532, 9.547], [3.613, 2.255, 5.832], [4.708, 6.695, 9.528], [1.87, 8.654, 12.496], [2.045, 9.62, 22.025], [9.051, 7.949, 23.155], [0.312, 5.512, 21.547], [6.752, 3.01, 16.332], [9.057, 2.604, 20.924], [3.775, 5.849, 17.573], [9.06, 4.523, 22.052], [2.994, 2.83, 17.131], [5.542, 7.978, 19.466], [7.302, 6.704, 23.283], [5.503, 9.945, 18.77], [7.257, 1.181, 20.847], [5.549, 1.557, 22.73], [0.847, 5.865, 15.264], [3.668, 8.804, 19.918], [8.695, 6.298, 14.632], [2.068, 4.531, 17.929], [4.506, 3.936, 18.013], [3.792, 0.221, 22.562], [7.293, 0.221, 22.574], [5.548, 7.957, 23.149], [4.877, 7.613, 17.512], [3.808, 3.591, 20.59], [9.037, 1.642, 19.117], [9.623, 6.394, 17.524], [3.804, 9.143, 23.865], [2.077, 7.166, 17.511], [9.052, 1.553, 22.745], [0.226, 0.309, 18.813], [8.809, 10.016, 16.206], [3.627, 0.147, 18.927], [3.812, 5.516, 21.545], [7.233, 0.506, 16.998], [2.051, 1.557, 22.727], [7.23, 6.223, 19.507], [2.04, 7.05, 21.348], [5.481, 4.534, 15.034], [3.851, 1.102, 20.722], [9.782, 3.925, 17.056], [3.912, 0.968, 17.099], [2.048, 2.644, 20.919], [5.562, 4.529, 22.042], [7.322, 3.71, 20.299], [0.291, 0.219, 22.572], [5.542, 7.049, 21.343], [3.801, 6.702, 23.286], [2.123, 1.847, 18.844], [0.297, 9.139, 23.874], [4.358, 2.851, 15.507], [7.354, 0.272, 18.994], [7.291, 9.142, 23.874], [3.869, 6.24, 19.575], [2.061, 4.527, 22.044], [0.302, 6.698, 23.292], [5.948, 2.085, 18.916], [7.317, 5.513, 21.545], [0.288, 3.628, 20.402], [1.61, 2.997, 15.64], [8.528, 0.974, 14.872], [5.55, 9.622, 22.013], [5.587, 1.16, 15.985], [0.378, 6.216, 19.645], [6.516, 3.882, 18.082], [8.89, 7.63, 19.142], [5.551, 2.628, 20.97], [2.048, 7.952, 23.154], [4.714, 4.996, 12.966], [10.41, 0.856, 16.761], [0.411, 1.072, 20.74], [9.054, 7.046, 21.347], [9.045, 9.616, 22.028], [1.881, 7.914, 19.428], [1.451, 7.588, 15.794], [2.033, 4.576, 14.668], [3.516, 5.266, 15.597], [10.283, 5.176, 10.681], [5.525, 6.709, 12.612], [1.921, 9.755, 18.358], [0.361, 5.083, 18.183], [10.375, 2.506, 10.867], [6.156, 7.902, 15.996], [7.871, 8.765, 14.79], [9.095, 9.691, 18.213], [7.521, 8.074, 17.247], [8.013, 2.408, 13.791], [2.792, 8.375, 14.895], [7.399, 8.857, 19.891], [10.242, 8.428, 15.586], [5.888, 1.339, 13.999], [10.339, 2.496, 15.938], [0.117, 8.807, 19.773], [5.487, 9.547, 15.637], [2.211, 4.27, 12.922], [9.604, 5.397, 15.865]]}, "run_times": ["melt and quench of 2 cells with the learned potential PET-MAD, 64 runs (166 atoms): 2,062 to 4,913 s each on 4 vCPUs (AMD EPYC, Intel Xeon).", "r²SCAN relaxation, 128 runs (166 atoms): 105 to 1,262 s each on 16 vCPUs (AMD EPYC, Intel Xeon).", "HSE06 single point, 4 runs (166 atoms): 441 to 734 s each on 16 vCPUs (AMD EPYC)."]}